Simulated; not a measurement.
{"formula": "Sr6Ga5N", "space_group": "R-3c", "property": "Bader charges", "method": {"name": "r²SCAN, with Bader's analysis of the density", "program": "our DFT code", "known_error": "In our tests on over 100 crystals, our DFT code's and VASP's mean charges of an element differed by 0.01 e in the median, and by about 0.3 e at most, in perchlorates, where our DFT code's match a calculation with all the electrons."}, "notes": ["Sites are numbered by element in the order of the structure's list, and are given only where an element's atoms differ by 0.05 e or more.", "A Bader charge is not an oxidation state: in a salt it's usually smaller, and in an alloy it also counts how the atoms share the space.", "Our own script averages the atoms' charges, and gives any maximum of the density on a bond between two like atoms of a non-metal or metalloid to those atoms.", "Electrons between the atoms, as in an electride, count as an atom's unless the density has a maximum there."], "structure": {"cell": {"a": 7.552, "c": 40.238}, "sites": [["Sr", "36f", 0.0127, 0.4454, 0.2027], ["Ga", "12c", 0, 0, 0.1953], ["Ga", "18e", 0.7931, 0, 0.25], ["N", "6b", 0, 0, 0]], "relaxed_in": "r²SCAN", "starting_structure": "a calculated one from the Materials Project"}, "values": {"mean_charges_e": {"Sr": 1.29, "Ga": -1.14, "N": -2.03}, "charges_of_unlike_sites_e": {"Ga1": -1.18, "Ga2": -1.12}, "mean_basin_volumes_Å3": {"Sr": 22.2, "Ga": 35.3, "N": 21.6}}, "ground_state": {"method": "r²SCAN", "program": "our DFT code", "energy_above_hull_meV_per_atom": 0, "magnetic_order": "none"}, "run_times": {"this_property": ["Our DFT code, r²SCAN single point with Bader charges (24 atoms, 196 k-points): 29 s on 16 vCPUs (AMD EPYC)."]}}